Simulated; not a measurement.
{"formula": "BaSrMnS3", "space_group": "Pnma", "property": "orbital make-up of the electronic states", "method": {"name": "r²SCAN+rVV10, with Löwdin's projections of the states", "program": "our DFT code", "known_error": "In our tests on 61 crystals, our DFT code and VASP agreed within 0.05 eV on a centre and 1 point on a share nine times in ten, but another choice of orbitals often changes a share by 10 to 60% of itself, and typically moves a centre by 0.1 eV, or by 0.3 for an early metal's d and 0.7 for a metal's p."}, "notes": ["Our DFT code projects the states on free atoms' orbitals, made orthogonal by Löwdin's method, and our own script averages over energy, so counts and shares are approximate.", "A shell's centre is the mean energy of the middle 80% of its filled states, over all its element's atoms, and its marks are the means around their 10% and 90% points. Its count includes its share of the bonds, so a formally empty shell has one too.", "Energies are from the valence-band top, and states are counted down to −12 eV, or −17 for Ba 5p and S 3p. A shell may have gaps between its marks, so its centre is a mean and needn't be a level. Weight in a distant band can pull a mark far out, and the centre too.", "The shares of the highest filled and the lowest empty state are means over any states that are degenerate with them. Those within 0.3 eV can differ, since a flatter band nearby can outweigh that state.", "The rest of the states lies in shells that aren't named, such as most elements' outer s, or in no orbital, as between the atoms. Most metals' empty p shells aren't projected on, so their neighbours' counts and shares take in part of that weight.", "The empty d shells of Ba and Sr are projected on for the shares, and not for the counts.", "The d shells of Ba and Sr are wide enough to take in part of the neighbours' states, so their weight in the filled states can be too high.", "These states are calculated without spin–orbit coupling, which would split Ba 5p.", "The remaining notes are on the crystal's structure and ground state.", "Without a U, the gap in r²SCAN+rVV10 of a compound with moments on an open d shell can be several times too narrow.", "r²SCAN+rVV10 can choose the wrong magnetic order, or give one to a crystal that really has none."], "values": {"filled_shells": {"Ba 5p": {"electrons_per_atom": 6.0, "centre_eV": -12.41, "lower_mark_eV": -13.2, "upper_mark_eV": -11.2}, "Mn 3d": {"electrons_per_atom": 5.4, "centre_eV": -2.36, "lower_mark_eV": -3.6, "upper_mark_eV": -0.5}, "S 3p": {"electrons_per_atom": 5.3, "centre_eV": -2.2, "lower_mark_eV": -3.7, "upper_mark_eV": -0.7}}, "shares_within_0.3_eV_of_the_valence_band_top_percent": {"S 3p": 62, "Mn 3d": 29, "Ba 5d": 4, "Sr 4d": 2, "the rest": 4}, "shares_within_0.3_eV_of_the_conduction_band_bottom_percent": {"Ba 5d": 40, "Mn 3d": 30, "Sr 4d": 14, "S 3p": 5, "the rest": 11}, "shares_of_the_highest_filled_state_percent": {"S 3p": 67, "Mn 3d": 26, "Ba 5d": 2, "Sr 4d": 1, "the rest": 4}, "shares_of_the_lowest_empty_state_percent": {"Ba 5d": 41, "Sr 4d": 27, "Mn 3d": 20, "S 3p": 3, "the rest": 10}}, "structure": {"cell": {"a": 8.631, "b": 4.132, "c": 17.022}, "sites": [["Ba", "4c", 0.2377, 0.25, 0.0423], ["Sr", "4c", 0.0787, 0.25, 0.782], ["Mn", "4c", 0.1274, 0.25, 0.3647], ["S", "4c", 0.0016, 0.25, 0.6025], ["S", "4c", 0.1826, 0.25, 0.228], ["S", "4c", 0.3791, 0.25, 0.4199]], "relaxed_in": "r²SCAN+rVV10", "starting_structure": "a calculated one from the Open Quantum Materials Database"}, "ground_state": {"method": "r²SCAN+rVV10", "program": "our DFT code", "energy_above_hull_meV_per_atom": 12, "magnetic_order": "antiferromagnetic"}, "notes_on_the_results": {"notes": ["The highest energy at which Ba 5p holds most of the states is −12.17 eV, with no empty range between that and the next filled states."]}, "run_times": {"this_property": ["Our DFT code, r²SCAN+rVV10 single point with density of states, 2 runs (48 atoms, 3×3×3 k-mesh, 196-point k-mesh for the density of states, spin-polarised): 6.2 to 6.7 min each on 16 vCPUs (AMD EPYC).", "Of these, the runs added for the analysis of the shells (methods run: r²SCAN+rVV10) used 1.8 vCPU-hours.", "Of these, the runs added for the analysis of the band edges (methods run: r²SCAN+rVV10) used 99 vCPU-minutes.", "A calculation may also rest on runs that weren't added for it."]}}